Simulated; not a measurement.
{"formula": "HfMoZn4", "space_group": "F-43m", "property": "Bader charges", "method": {"name": "r²SCAN, with Bader's analysis of the density", "program": "our DFT code", "known_error": "In our tests on over 100 crystals, our DFT code's and VASP's mean charges of an element differed by 0.01 e in the median, and by about 0.3 e at most, in perchlorates, where our DFT code's match a calculation with all the electrons."}, "notes": ["A Bader charge is not an oxidation state: in a salt it's usually smaller, and in an alloy it also counts how the atoms share the space.", "Our own script averages the atoms' charges, and gives any maximum of the density on a bond between two like atoms of a non-metal or metalloid to those atoms.", "Electrons between the atoms, as in an electride, count as an atom's unless the density has a maximum there.", "The values leave out spin–orbit coupling."], "structure": {"cell": {"a": 7.071}, "sites": [["Hf", "4a", 0, 0, 0], ["Mo", "4c", 0.25, 0.25, 0.25], ["Zn", "16e", 0.6244, 0.6244, 0.6244]], "relaxed_in": "r²SCAN", "starting_structure": "a calculated one from the Open Quantum Materials Database"}, "values": {"mean_charges_e": {"Hf": 1.43, "Mo": -0.13, "Zn": -0.32}, "mean_basin_volumes_Å3": {"Hf": 14.4, "Mo": 19.2, "Zn": 13.7}}, "ground_state": {"method": "r²SCAN", "program": "our DFT code", "energy_above_hull_meV_per_atom": 0, "magnetic_order": "none"}, "run_times": {"this_property": ["Our DFT code, r²SCAN single point with Bader charges (6 atoms, 1,024 k-points): 19 s on 4 vCPUs (AMD EPYC)."]}}